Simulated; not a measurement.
{"formula": "CsSc3(SeO3)2F6", "space_group": "P-3m1", "property": "relaxed structure and formation energy", "method": {"name": "r²SCAN", "program": "dft", "known_error": "On oxides and halides in our tests, it missed measured formation enthalpies by 0.07 eV per atom and volumes by 1% on average. Its competing phases and elements may have used any of our builds. Put on one zero, their energies agreed within 0.13 meV per atom in nine of ten, but about one magnetic run in fifty ended in another state."}, "notes": ["The hull is built from a list of measured and predicted phases of these elements, in the same method. Most of those were relaxed by a learned potential and then loosely by DFT, which in a few left the potential's cell as it was.", "In our tests the cohesive energies of 22 transition metals missed by 0.4 eV per atom on average, and a compound carries its elements' errors in proportion.", "A label such as Sc1 counts that element's sites, in the structure's order.", "Our list of phases has no other structure of this formula, so none was compared.", "The gap in r²SCAN is typically 20 to 30% too narrow, by our tests."], "values": {"formation_energy_eV_per_atom": -2.969, "energy_above_hull_meV_per_atom": 0, "cohesive_energy_eV_per_atom": 5.2, "band_gap_eV": 4.85, "gap_is_direct": false, "least_direct_gap_eV": 4.92, "density_g_per_cm3": 3.53, "volume_Å3_per_atom": 16.63, "magnetic_order": "none", "dimensions_of_bonding": 3, "is_polar": false, "nearest_neighbours_Å": {"Se–O": 1.7, "Sc–F": 2.02, "Sc–O": 2.06, "Cs–O": 3.39}, "neighbours": {"Cs": "12 O at 3.39 Å", "Sc1": "6 F at 2.02 Å [ScF₆ octahedron]", "Sc2": "3 O at 2.06 Å and 3 F at 2.07 Å [ScO₃F₃ octahedron, angles 86 to 96°]", "Se": "3 O at 1.70 Å [SeO₃ trigonal pyramid]", "O": "1 Se at 1.70 Å, 1 Sc at 2.06 Å (Se–O–Sc 122°) and 2 Cs at 3.39 Å", "F": "2 Sc at 2.02 and 2.07 Å (178° apart)"}, "lowest_mixture_of_other_formulas": [{"formula": "CsSc3F10", "space_group": "Pmma", "share_of_atoms": 0.389, "formation_energy_eV_per_atom": -4.124, "structure_is_from": "the Materials Project"}, {"formula": "Sc(SeO3)F", "space_group": "P-1", "share_of_atoms": 0.333, "formation_energy_eV_per_atom": -2.469, "structure_is_from": "the Materials Project"}, {"formula": "CsSc(SeO3)2", "space_group": "Pnma", "share_of_atoms": 0.278, "formation_energy_eV_per_atom": -1.891, "structure_is_from": "the Materials Project"}], "energy_above_that_mixture_meV_per_atom": -17}, "structure": {"cell": {"a": 5.673, "c": 10.741}, "sites": [["Cs", "1a", 0, 0, 0], ["Sc", "1b", 0, 0, 0.5], ["Sc", "2d", "1/3", "2/3", 0.2722], ["Se", "2d", "1/3", "2/3", 0.7547], ["O", "6i", 0.4875, 0.5125, 0.8271], ["F", "6i", 0.1669, 0.8331, 0.3907]], "relaxed_in": "r²SCAN", "before_relaxation": {"source": "a calculated one from the Open Quantum Materials Database", "space_group": "P-3m1", "cell": {"a": 5.639, "c": 10.304}, "sites": [["Cs", "1a", 0, 0, 0], ["Sc", "1b", 0, 0, 0.5], ["Sc", "2d", "1/3", "2/3", 0.2603], ["Se", "2d", "1/3", "2/3", 0.7668], ["O", "6i", 0.4891, 0.5109, 0.8446], ["F", "6i", 0.1673, 0.8327, 0.3857]]}}, "notes_on_the_results": {"notes": ["DFT reaches this structure both by itself and after a learned potential has taken the relaxation's first steps. No distortion of lower symmetry was looked for, except any that an order of spins or orbitals brings, so the crystal may be unstable against one.", "Through its 6 F, Sc1 shares corners with 6 Sc (Sc–F–Sc 178°). Through its 3 O and 3 F, Sc2 shares corners with 3 Sc (Sc–F–Sc 178°) and 3 Se. Through its 3 O, Se shares corners with 3 Sc. That count leaves out Cs.", "The formation energy is relative to bcc Cs, hcp Sc (ferromagnetic in r²SCAN, unlike the real metal; the moments lower that metal by about 40 meV per Sc atom), trigonal Se, O₂ molecules and F₂ molecules.", "No moments survive from a start with parallel spins.", "The band gap is indirect, from a point near k = (0.32, 0.29, 0.5) to M. The least direct gap lies at a point near k = (0, 0.46, 0.04). Here k is in the reciprocal axes of the conventional cell."]}, "run_times": {"relaxation_and_ground_state": ["The learned potential PET-MAD, first guess at the structure, which DFT may not use (18 atoms): 13 s on 4 vCPUs (AMD EPYC).", "r²SCAN single point, 3 runs (18 atoms): from 7 s (36 k-points, spin-polarised) to 12 s (196 k-points) on 4 vCPUs (AMD EPYC), summing to 26 s.", "r²SCAN relaxation, 2 runs (18 atoms, 36 k-points): 13 s (6 steps) and 23 s (7 steps) on 4 vCPUs.", "r²SCAN single point with band energies (18 atoms, 36 k-points, bands at 53 k-points): 9 s on 16 vCPUs (Intel Xeon).", "r²SCAN single point with band energies, 3 runs (18 atoms, 36 k-points): from 8 s (bands at 11 k-points) to 19 s (bands at 37 k-points) on 4 vCPUs, summing to 43 s.", "Together these used 10 vCPU-minutes."]}}